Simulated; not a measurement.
{"formula": "Li3USn2Se6", "space_group": "C2/m", "property": "effective masses", "method": {"name": "r²SCAN without spin–orbit coupling or phonons, as the bare bands' conductivity masses, averaged over each edge's carriers at 300 K", "program": "The DFT code and BoltzTraP2 26.3.1"}, "notes": ["A carrier's mass is the harmonic mean over directions.", "The distance to the next band is the least at one k-point, among the states within 0.1 eV of the edge.", "The moments are held in their order, which a real crystal may have lost at 300 K. Another order, even of nearly the same energy, can halve or double a heavy mass.", "In reality an actinide's 5f bands are much changed by spin–orbit coupling and by correlation, which are left out, so the figures for any edge that is made of them are only a rough guide.", "The remaining notes are on the crystal's structure and ground state.", "A partly filled 5f shell has several states in r²SCAN, and a calculation can end in one that is up to 0.1 eV per atom above the lowest, with another gap and another ranking of the magnetic orders.", "The ground state's moments on uranium are the spins alone, without the orbital moments that spin–orbit coupling brings. The real moments on uranium, and their order, may be quite different, or they may vanish.", "r²SCAN puts the filled 5f levels of uranium too high and the empty ones too low, so the real gap may be much wider than r²SCAN's.", "r²SCAN can choose the wrong magnetic order, or give one to a crystal that really has none."], "caution": "Some of these results are doubtful; see the notes after them.", "structure": {"cell": {"a": 7.241, "b": 12.625, "c": 6.796, "beta": 110.49}, "sites": [["Li", "2a", 0, 0, 0], ["Li", "4g", 0, 0.3431, 0], ["U", "2d", 0, 0.5, 0.5], ["Sn", "4h", 0, 0.1687, 0.5], ["Se", "4i", 0.2668, 0, 0.7455], ["Se", "8j", 0.2387, 0.3446, 0.7544]], "relaxed_in": "r²SCAN", "starting_structure": "a calculated one from the Alexandria database"}, "values": {"electron_mass_mₑ": 7.3, "electron_masses_by_direction_mₑ": {"at 4° from a": 3.7, "along b": 13, "at 4° from the normal to the ab plane": 15}, "electron_density_of_states_mass_mₑ": 6.3, "effective_density_of_conduction_states_at_300_K_per_cm3": 4e+20, "distance_to_the_next_conduction_band_of_its_spin_eV": 0.01, "hole_mass_mₑ": 0.78, "hole_masses_by_direction_mₑ": {"at 2° from a": 0.49, "along b": 0.68, "at 2° from the normal to the ab plane": 3.0}, "hole_density_of_states_mass_mₑ": 1.4, "effective_density_of_valence_states_at_300_K_per_cm3": 4.3e+19, "distance_to_the_next_valence_band_of_its_spin_eV": 0.01}, "ground_state": {"method": "r²SCAN", "program": "dft", "energy_above_hull_meV_per_atom": 34, "magnetic_order": "antiferromagnetic"}, "notes_on_the_results": {"notes": ["The gap of these bands, 0.61 eV, is well under HSE06's, 1.07, so their edges may be other states than the real ones, or have other shapes.", "The magnetic cell is twice as large as the crystal's primitive cell. That folds the bands, so the next band can be the same one, brought from another wavevector.", "The remaining notes are on the crystal's structure and ground state.", "The ground state's band edges weren't searched for again with spin–orbit coupling, so its gap with that may be too wide."], "on_the_method": {"known_error": "We have no test on magnets or on bands as narrow as its electrons', whose masses depend strongly on the functional, and whose real carriers often hop as small polarons."}}, "run_times": {"this_property": ["r²SCAN single point with band energies, 6 runs (24 atoms, 75 k-points, spin-polarised): from 24 s (bands at 34 k-points) to 4.8 min (bands at 261 k-points) on 16 vCPUs, summing to 18 min.", "BoltzTraP2, band interpolation and Boltzmann transport (24 atoms, 18 bands, 746 irreducible k-points): 30 s on 4 vCPUs (AMD EPYC).", "Together these used 4.9 vCPU-hours."]}}